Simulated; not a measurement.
{"formula": "Tl2PbSiTe4", "space_group": "I-42m", "property": "refractive index and optical absorption", "method": {"name": "r²SCAN+rVV10 by independent particles, moved to HSE06's gap, without excitons, local fields, phonons or spin–orbit coupling", "program": "dft", "known_error": "In our test on PbTe, whose gap spin–orbit coupling nearly closes, this method falsely made it a solar cell of 28% efficiency."}, "notes": ["If p, d or f levels of Tl, Pb and Te form a band edge, spin–orbit coupling mixes them, which can brighten a weak or forbidden transition, though not one that parity forbids.", "The onsets share the error of HSE06's gap. In our tests on 56 compounds of Tl, Pb or Bi, HSE06 without spin–orbit coupling missed the measured gap by 0.5 eV on average, and was usually too wide.", "Coordinates of k are in the reciprocal axes of the conventional cell.", "The remaining notes are on the crystal's structure and ground state.", "The ground state's two gaps alone don't show whether spin–orbit coupling has inverted the bands.", "Without spin–orbit coupling, the gap in r²SCAN+rVV10 of a compound of Pb, Bi or Po can be far wider than the real one, as it is in PbTe and Bi₂Te₃.", "With spin–orbit coupling a gap in r²SCAN+rVV10 is usually too narrow, unless the bands are inverted, so it needn't be nearer the real one than the gap without."], "caution": "Some of these results are doubtful; see the notes after them.", "values": {"refractive_index_at_long_wavelengths": 3.44, "electronic_permittivity": 11.9, "refractive_index_at_589_nm": 4.59, "refractive_index_at_589_nm_by_polarisation": {"across c": 4.23, "along c": 5.24}, "birefringence_at_long_wavelengths": 0.319, "birefringence_at_589_nm": 1.01, "abbe_number": null, "onset_of_direct_absorption_at_1_per_μm_eV": 1.41, "onset_above_band_gap_eV": 0.36, "onset_of_direct_absorption_at_10_per_μm_eV": 2.05, "direct_absorption_at_589_nm_per_μm": 13, "efficiency_of_an_ideal_solar_cell_0.5_μm_thick_by_direct_absorption_percent": 22.2}, "structure": {"cell": {"a": 8.335, "c": 7.618}, "sites": [["Tl", "4c", 0, 0.5, 0], ["Pb", "2a", 0, 0, 0], ["Si", "2b", 0, 0, 0.5], ["Te", "8i", 0.1762, 0.1762, 0.3067]], "relaxed_in": "r²SCAN+rVV10", "starting_structure": "a calculated one, made by putting other elements into a structure from the Materials Project or the Crystallography Open Database and relaxing it with the learned potential PET-OMat"}, "ground_state": {"method": "r²SCAN+rVV10", "program": "dft", "energy_above_hull_meV_per_atom": 23, "magnetic_order": "none"}, "notes_on_the_results": {"notes": ["Spin–orbit coupling takes much of HSE06's gap, so this spectrum, which lacks it, may be far from the real one.", "Every transition is moved up by 0.19 eV, which makes the least direct gap 1.18 eV, as in HSE06. The band gap in HSE06 is 1.05 eV, and without phonons nothing is absorbed between the two.", "The transition across r²SCAN+rVV10's least direct gap, at a point near k = (0, 0, 0.79), is forbidden or nearly so: its Kane energy 2|p|²/m is under 0.01 eV. The first transition at that point whose mean Kane energy is 1 eV or more lies 0.67 eV higher.", "The polarisations' onsets lie close together: their spread, from where one reaches 1 per μm to where all do, is 0.03 eV.", "Up to 8 eV, the mean ε₂, smoothed by 0.1 eV, has a peak of 18 at 3.6 eV.", "Light of 589 nm lies above the direct gap, so the index there is the real part of a complex one, which we haven't tested and which can change fast with the wavelength. The mean index doesn't rise from 656 nm to 486, where it is 4.28 and 4.25, so it has no Abbe number.", "Sunlight (AM1.5G) offers 45.7 mA/cm² above the band gap of 1.05 eV, of which a film 500 nm thick on a mirror, with no reflection at its front, absorbs 32.1 by direct transitions. With only the radiative loss of a perfect absorber with that gap, a film's efficiency would be 22.2%.", "Spin–orbit coupling, which is left out, narrows the least direct gap by 0.51 eV, and may move the onsets by as much. A solar cell's efficiency could be far from this one.", "Spin–orbit coupling may invert these bands, which would make this spectrum's edge false."]}, "run_times": {"this_property": ["HSE06 single point with band energies (8 atoms, 4×4×4 k-mesh, bands at 4 k-points): 25 s on 16 vCPUs (Intel Xeon).", "r²SCAN+rVV10 single point with independent-particle optics (8 atoms, 5×5×5 k-mesh, 100 bands, k·p interpolation between the k-points): 48 s on 4 vCPUs (Intel Xeon).", "r²SCAN+rVV10 single point with independent-particle optics (8 atoms, 5×5×5 k-mesh, 1 k-point for the optics, 14 empty bands): 29 s on 4 vCPUs (Intel Xeon).", "Together these used 12 vCPU-minutes."]}}